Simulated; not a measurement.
{"formula": "NiCoGaO4", "space_group": "P4_122", "property": "lattice thermal conductivity", "of": {"temperature_K": 300}, "method": {"name": "the phonons' Boltzmann equation with three-phonon, four-phonon and isotope scattering but none by spins, and wave-like tunnelling between branches, on forces from r²SCAN+U", "program": "The DFT code, phono3py 4.13 and FourPhonon 1.3, with our own scripts for the force constants", "known_error": "In our test of r²SCAN near 300 K on 44 crystals that are bonded in three dimensions, it lay typically 13% above single crystals' measured values and 50% above polycrystals', and one in ten was off by a factor of 2. None of those was a metal or a magnet, or held hydrogen."}, "notes": ["The conductivity is a mean over directions, for the perfect lattice as it is at 0 K, whether or not that survives to this temperature.", "The force constants were fitted to the forces in 26 randomly displaced supercells, with Born charges found by perturbation theory with PBEsol+U, on the crystal as relaxed in that, with a U of 3.32 eV on Co and 6.2 eV on Ni.", "The strongest bonds set the cubic forces' share, which says little of a loosely held atom.", "The carriers' medians are weighted by the heat that each mode carries, and that of the free path needn't be the product of the other two. These medians follow whichever modes still carry the heat, so more scattering can raise them.", "Branches are counted from the lowest at each wavevector.", "The phonons' mesh has 245 wavevectors, and a listed mode's share of the heat is that of all its equivalent wavevectors together. The modes nearest Γ also stand for the longer waves that the mesh misses, so their shares, and those of the lowest frequencies, depend on the mesh.", "Tunnelling between branches is in the conductivity, and is left out of the shares of the heat and of the medians.", "The grains' walls are taken to scatter every phonon.", "The crystal is taken as perfectly ordered, and any mixing of its elements on one kind of site, as in a solid solution, would usually lower the conductivity, and greatly if their masses differ widely.", "An element's sites are numbered in the order in which the structure lists them.", "The heat capacity and the diffusivity too are the vibrations' alone.", "Wavevectors q are in the reciprocal axes of the conventional cell.", "The remaining notes are on the crystal's structure and ground state.", "In our tests on oxides of divalent Mn or Ni, the gap in r²SCAN with a U was mostly too narrow, by up to 1.8 eV.", "r²SCAN+U can choose the wrong magnetic order, or give one to a crystal that really has none."], "caution": "Some of these results are doubtful; see the notes after them.", "structure": {"cell": {"a": 5.779, "c": 8.102}, "sites": [["Ni", "4a", 0, 0.2489, 0], ["Co", "4b", 0.5, 0.2518, 0], ["Ga", "4c", 0.2533, 0.2533, 0.375], ["O", "8d", 0.0173, 0.264, 0.748], ["O", "8d", 0.2631, 0.486, 0.9868]], "relaxed_in": "r²SCAN+U (U = 2.4 eV on Ni and 2.3 eV on Co)", "starting_structure": "a guess, made by putting other elements into another crystal's structure, and relaxing or resizing it with learned potentials"}, "values": {"conductivity_W_per_m_K": 48, "conductivity_by_axis_W_per_m_K": {"a": 48, "b": 48, "c": 48}, "isotopically_pure_conductivity_W_per_m_K": 49, "conductivity_in_100_nm_grains_W_per_m_K": 15, "frequency_below_which_heat_is_carried_in_100_nm_grains_cm-1": {"50%": 117, "90%": 223}, "percent_of_heat_by_the_lowest_three_branches_in_100_nm_grains": 59, "lattice_thermal_diffusivity_mm2_per_s": 16, "isochoric_heat_capacity_MJ_per_m3_K": 3.09, "heat_carriers": {"median_free_path_nm": 290, "median_speed_km_per_s": 4.0, "median_lifetime_ps": 53, "percent_of_heat_capacity_that_carries_half_the_heat": 0.57}, "frequency_below_which_heat_is_carried_cm-1": {"50%": 79, "90%": 144}, "percent_of_heat_by_frequency_cm-1": {"0 to 40": 15, "40 to 60": 15, "60 to 80": 19, "80 to 100": 15, "100 to 120": 13, "120 to 140": 11, "140 to 160": 4, "160 to 180": 2, "over 180": 5}, "percent_of_heat_by_branch": {"1": 23, "2": 34, "3": 24, "4": 6, "5": 5, "6": 1, "7 to 84": 8}, "modes_that_carry_the_most_heat": [{"branch": 2, "at": "q = (1/7, 0, 0)", "equivalent_wavevectors": 4, "frequency_cm-1": 35, "speed_km_per_s": 4.2, "lifetime_ps": 380, "percent_of_heat": 6.5}, {"branch": 3, "at": "q = (1/7, 0, 0)", "equivalent_wavevectors": 4, "frequency_cm-1": 62, "speed_km_per_s": 7.4, "lifetime_ps": 110, "percent_of_heat": 5.7}, {"branch": 3, "at": "q = (1/7, 0, 1/5)", "equivalent_wavevectors": 8, "frequency_cm-1": 88, "speed_km_per_s": 7.3, "lifetime_ps": 61, "percent_of_heat": 5.3}, {"branch": 1, "at": "q = (0, 0, 1/5)", "equivalent_wavevectors": 2, "frequency_cm-1": 34, "speed_km_per_s": 4.2, "lifetime_ps": 400, "percent_of_heat": 3.4}, {"branch": 2, "at": "q = (1/7, 0, 1/5)", "equivalent_wavevectors": 8, "frequency_cm-1": 45, "speed_km_per_s": 3.8, "lifetime_ps": 140, "percent_of_heat": 3.4}, {"branch": 3, "at": "q = (1/7, 1/7, 1/5)", "equivalent_wavevectors": 8, "frequency_cm-1": 105, "speed_km_per_s": 7.0, "lifetime_ps": 45, "percent_of_heat": 3.2}, {"branch": 2, "at": "q = (0, 0, 1/5)", "equivalent_wavevectors": 2, "frequency_cm-1": 35, "speed_km_per_s": 4.1, "lifetime_ps": 370, "percent_of_heat": 3.0}, {"branch": 1, "at": "q = (1/7, 1/7, 0)", "equivalent_wavevectors": 4, "frequency_cm-1": 49, "speed_km_per_s": 4.2, "lifetime_ps": 200, "percent_of_heat": 2.8}], "heat_capacity_weighted_anharmonic_linewidth_percent_of_frequency": 0.53, "cubic_forces_at_classical_thermal_displacements_percent_of_harmonic": 15, "four_phonon_percent_of_heat_carrying_phonons_scattering": 2, "tunnelling_percent_of_conductivity": 1}, "ground_state": {"method": "r²SCAN+U", "program": "dft", "energy_above_hull_meV_per_atom": 0, "magnetic_order": "antiferromagnetic"}, "notes_on_the_results": {"notes": ["Those differ slightly, which adds to the error of any difference between the runs, and can by itself fail a check.", "The forces are those of the antiferromagnetic state that was calculated, at 0 K. Its spins or orbitals then have less symmetry than the crystal, so the fit averages the force constants over their domains, and misses the harmonic forces by 0.9%. Heat that the spins carry is left out, and so is their scattering of phonons. That scattering would lower the lattice's part, above all where the spins are disordered. In our test at 300 K, MnF₂, MnO and MnTe, and NiO and Fe₂O₃ with a U, came out at 0.7 to 1.4 times their measured conductivities, but Cr₂O₃ at 3.4 times.", "The conductivity would be 2% higher without four-phonon scattering, and unchanged in the relaxation-time approximation.", "Our own correction for the longest sound waves, which phono3py's mesh samples poorly, gives 18% of the conductivity.", "By the fitted force constants, the lowest optical mode at Γ is 142 cm⁻¹, moving the atoms mostly perpendicular to c, with 43% of its kinetic energy on Ga, 32% on Ni, 15% on O and 11% on Co; and the lowest mode of the waves that double the cell, at Z, is 84 cm⁻¹, moving the atoms mostly perpendicular to c, with 30% of its kinetic energy on Ga, 25% on Ni, 24% on O (12% on O1 and 12% on O2) and 22% on Co. A mode can be low because its atoms are heavy, so these shares needn't show which atom is held most loosely.", "A separate calculation of its harmonic spectrum, by frozen waves, found no imaginary mode at its own wavevectors."]}, "run_times": {"this_property": ["Drawing of randomly displaced supercells: 5 s on 4 vCPUs (AMD EPYC).", "r²SCAN+U single point, 28 runs (spin-polarised): from 4.3 min (168 atoms, 4 k-points) to 30 min (224 atoms, 4 k-points) on 16 vCPUs, summing to 5.9 h.", "r²SCAN+U single point, with its SCF unconverged, 2 runs (224 atoms, 4 k-points, spin-polarised): 46 to 55 min each on 32 vCPUs (AMD EPYC).", "r²SCAN+U single point, 2 runs (224 atoms, 4 k-points, spin-polarised): 6.4 to 12 h each on 32 vCPUs (Intel Xeon).", "PBEsol+U single point, 2 runs (56 atoms, spin-polarised): 24 s (3×3×3 k-mesh) and 56 s (5×5×5 k-mesh) on 16 vCPUs (AMD EPYC).", "PBEsol+U relaxation (56 atoms, 3×3×3 k-mesh, spin-polarised, 6 steps): 45 s on 16 vCPUs (AMD EPYC).", "PBEsol+U single point with band energies, 3 runs (56 atoms, 5×5×5 k-mesh, spin-polarised): from 89 s (bands at 27 k-points) to 2.1 min (bands at 52 k-points) on 16 vCPUs (AMD EPYC), summing to 5.6 min.", "PBEsol+U DFPT permittivity and Born charges with their ground state (56 atoms, 36 k-points, further k-points of its own for the field's response, spin-polarised): 3.1 min on 16 vCPUs (AMD EPYC).", "phono3py and FourPhonon, phonon Boltzmann transport with three-phonon scattering and randomly sampled four-phonon processes, after a fit of force constants to given forces (28 atoms, 245 three-phonon q-points): 4.6 min on 16 vCPUs (AMD EPYC).", "Together these used 733 vCPU-hours."]}}